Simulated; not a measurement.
{"series": "Au through openings in monolayer 1H-NbS₂", "what_changes": "the opening", "about": "These values are gathered from the members' own records, and the series may have further members that aren't given here. A pair of members is compared in the methods that have both. The methods disagree on it if two put it in opposite orders, each by more than any stated margin, and it's otherwise too close to tell if one is within that margin. Signs are counted likewise. A percentage is null where the mean size is within the margin. Agreement between methods doesn't show that they're right.", "quantities": [{"quantity": "the barrier for one neutral atom to pass through, from where it lands on the upper face (0 where it falls into the opening; a low one can hide a deep trap, as it leaves out the energy to get away), in eV", "methods_and_checks": ["Plane-wave PAW DFT in our DFT code, on a neutral, free-standing sheet. r²SCAN+rVV10 (in TaS₂ and NbS₂, rev-vdW-DF2) relaxed the minima and paths, which the learned potential PET-MAD-S 1.6 proposed, and the other functionals are single points at its structures. The barriers are unchecked, as we found no measured one for a metal's passage through a known opening. Against related measurements, mostly on supported sheets or bulk crystals, r²SCAN+rVV10 missed two of our marks. Taking a top under the free atom's energy plus 0.3 eV as passable, it gave 4 of 5 reported outcomes (3 of them inferred with DFT's help), but not the only one that was blocked, Au at bilayer silica. For K on graphene it gave a binding 46% (0.46 eV) stronger, and a height just over 7% lower, than those on graphite, against marks of 25% and 7%. It met our marks on 6 bond lengths in graphene's holes (1.2% off on average; 4 are EXAFS fits of N-doped carbon powders) and on adatoms' sites and magnetism (5 of 6 right, but not Co's site). The search can miss a lower path or minimum. A second one, with other random starts and twice the effort, moved 5 of 58 random cases' barriers by over 0.1 eV: one down by 0.4 eV (53%), and four up by 8 to 14%. Another learned potential led DFT to a barrier over 0.1 eV lower in 2 of 27 (by 4 to 5%), and to such a deeper minimum in 1 of 28 (by 7% of its binding). Cells about twice as large moved 10 barriers by 0.05 eV on average (1.5% of their mean, but 45% of the smallest), and their binding energies by up to 7%, though the cases that depend most on the k-mesh weren't among them. In 4 cases VASP, on the same structures, differed by up to 0.02 eV in the barrier (at most 8%) and up to 0.13 eV in the binding energy (29% of that one)."], "members": [{"member": "no defect", "rev-vdW-DF2": 2.9, "r²SCAN+rVV10": 3.1, "RPBE": 2.93}, {"member": "one S vacancy in the upper face", "rev-vdW-DF2": 3.22, "r²SCAN+rVV10": 3.45, "RPBE": 3.09}, {"member": "two S vacancies, one in each face and as close as they can be", "note": "In rev-vdW-DF2 the opening holds the atom 2.0 eV more tightly than the perfect sheet does, so getting away costs more than passing.", "rev-vdW-DF2": 1.36, "r²SCAN+rVV10": 1.38, "RPBE": 1.58}], "agreement": {"margin": 0.1, "all methods": {"on_each_member's_sign": {"agree": 3, "disagree": 0}, "on_each_pair's_order": {"agree": 3, "disagree": 0}}, "r²SCAN+rVV10 against rev-vdW-DF2": {"on_each_member's_sign": {"agree": 3, "disagree": 0}, "on_each_pair's_order": {"agree": 3, "disagree": 0}, "mean_difference": 0.15, "mean_absolute_difference_as_percent_of_the_mean_size": 6.0, "mean_absolute_difference_in_changes_between_members_as_percent_of_their_mean_size": 11.3}, "RPBE against rev-vdW-DF2": {"on_each_member's_sign": {"agree": 3, "disagree": 0}, "on_each_pair's_order": {"agree": 3, "disagree": 0}, "mean_difference": 0.04, "mean_absolute_difference_as_percent_of_the_mean_size": 5.1, "mean_absolute_difference_in_changes_between_members_as_percent_of_their_mean_size": 18.8}}}, {"quantity": "the atom's binding energy in the deepest minimum that was found at the opening with the sheet's atoms in their places, from the free atom (positive where it binds), in eV", "methods_and_checks": ["Plane-wave PAW DFT in our DFT code, on a neutral, free-standing sheet. r²SCAN+rVV10 (in TaS₂ and NbS₂, rev-vdW-DF2) relaxed the minima and paths, which the learned potential PET-MAD-S 1.6 proposed, and the other functionals are single points at its structures. The barriers are unchecked, as we found no measured one for a metal's passage through a known opening. Against related measurements, mostly on supported sheets or bulk crystals, r²SCAN+rVV10 missed two of our marks. Taking a top under the free atom's energy plus 0.3 eV as passable, it gave 4 of 5 reported outcomes (3 of them inferred with DFT's help), but not the only one that was blocked, Au at bilayer silica. For K on graphene it gave a binding 46% (0.46 eV) stronger, and a height just over 7% lower, than those on graphite, against marks of 25% and 7%. It met our marks on 6 bond lengths in graphene's holes (1.2% off on average; 4 are EXAFS fits of N-doped carbon powders) and on adatoms' sites and magnetism (5 of 6 right, but not Co's site). The search can miss a lower path or minimum. A second one, with other random starts and twice the effort, moved 5 of 58 random cases' barriers by over 0.1 eV: one down by 0.4 eV (53%), and four up by 8 to 14%. Another learned potential led DFT to a barrier over 0.1 eV lower in 2 of 27 (by 4 to 5%), and to such a deeper minimum in 1 of 28 (by 7% of its binding). Cells about twice as large moved 10 barriers by 0.05 eV on average (1.5% of their mean, but 45% of the smallest), and their binding energies by up to 7%, though the cases that depend most on the k-mesh weren't among them. In 4 cases VASP, on the same structures, differed by up to 0.02 eV in the barrier (at most 8%) and up to 0.13 eV in the binding energy (29% of that one)."], "members": [{"member": "no defect", "rev-vdW-DF2": 2.01, "RPBE": 1.14}, {"member": "one S vacancy in the upper face", "rev-vdW-DF2": 3.52, "r²SCAN+rVV10": 3.86, "RPBE": 2.54}, {"member": "two S vacancies, one in each face and as close as they can be", "rev-vdW-DF2": 4.03, "r²SCAN+rVV10": 4.35, "RPBE": 3.04}]}]}